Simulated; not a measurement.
{"title": "Selective deposition: HfCl₄ [hafnium tetrachloride] on a layer of the inhibitor pyridine on amorphous TiO₂ with 4.1 OH per nm²", "layer": {"each_molecule_binds_by": "pyridine + H* → C₅H₆N*", "molecules_in_the_full_cell": 2, "molecules_per_nm2": 1.4, "note": "The layer is taken as given here, whether or not it would form and last at a process's temperature. Its groups differ in their H atoms, and by their shortest bonds the cell has 1 C₅H₆N and 1 C₅H₅N."}, "notation": "A star marks what is bound to the surface, and an inhibitor's group is written as its formula in square brackets.", "series": [{"series": "Selective deposition: HfCl₄ [hafnium tetrachloride] on a layer of pyridine on each surface", "what_changes": "the surface"}, {"series": "Selective deposition: each precursor on a layer of pyridine on amorphous TiO₂ with 4.1 OH per nm²", "what_changes": "the precursor"}, {"series": "Selective deposition: HfCl₄ [hafnium tetrachloride] on a layer of each inhibitor on amorphous TiO₂ with 4.1 OH per nm²", "what_changes": "the inhibitor"}], "method": {"slab": "The slab is a free film of fixed area, which a learned potential quenched from the melt and r²SCAN+rVV10 relaxed. Its lower part is held, and its back is bare. r²SCAN+rVV10 chose the places of three split water molecules on top, and found none of the potential's annealed forms lower. Learned potentials proposed the layer's packing. For this record DFT relaxed all but the 47 held atoms of the slab's 139 (Ti₃₆C₁₀H₁₆N₂O₇₅), in a periodic cell of 13.00 by 13.00 Å at 120° (1.46 nm²) that is 30 Å high. Those atoms and that height are the full layer's.", "dft": "Plane-wave PAW DFT, with a cutoff of 540 eV (around which the plane waves fade out), the Γ point alone, Gaussian smearing of 0.01 eV and a dipole correction. Each gas is one molecule in a box, at the same cutoff. Structures were converged on r²SCAN+rVV10's own forces, to 0.05 eV/Å, or at worst 0.1, unless a doubt says otherwise, by our optimiser, in which a learned potential only chooses the next point. Each energy is then a single point with a search for lower electronic states, magnetic ones included. The values in HSE06-D3(BJ), optB88-vdW, rev-vdW-DF2 and ωB97M-V are such single points on r²SCAN+rVV10's structures, and not those methods' own minima or saddles.", "search": "The structures were proposed by the potential PET-MAD (PET-MAD-S 1.6, learned from r²SCAN without spin), with D3(BJ) added. For binding, the whole precursor was dropped on the layer from up to 32 starts, and the lowest were briefly annealed with the layer. A reaction's own start counts as bound too, unless the potential's way in to it has a hump that would hinder it. A lower start behind such a hump is noted, or listed as a reaction if it binds by over 1.8 eV. Each search's energies count from the lowest, in DFT, of a few forms of the layer alone, among them any lower one that it had itself made. These reactions were searched, unless a note says otherwise: the sort that is fastest on the clean face and up to two others, at the roomiest places that the layer leaves, and the likeliest of a few sorts of attack on the inhibitor. For each, the precursor was lowered into the layer from up to 32 starts, held with its bonds half made, and annealed. The lowest structures were climbed to saddles, or scanned along those bonds. Where the top was low, the precursor was also drawn back out by stages, to look for a higher point on its way in. DFT then converged the best path's top and its products, but didn't follow the path between them. A saddle has a negative curvature in DFT along the reacting bonds, and may have soft unstable motions besides. Where none was reached, the top is a structure that springs held, without the springs' energy, which can lie above or below the true saddle. Where the way in has a top too, the values are for the one whose free energy at 500 K is estimated to be higher, and each rate takes whichever is higher by its own method and temperature. One search or more was repeated with springs that keep the face's reacting atoms or the attacked inhibitor in place, as its first path had strayed. That can also bar a real path, such as one that pulls an atom out of the face. A second learned potential also annealed some of the best structures, and its structure is used where DFT found that clearly lower. A lower pose or path, or another reaction altogether, may exist.", "states": "All of these are r²SCAN+rVV10's, unless a key names another method. An atom's number is its place in the cell, and a bonded neighbour is any atom within about 1.3 times the sum of the covalent radii, which at a saddle can be a mere contact. Energies count from the surface before the step, with any arriving gas far away. A slab's gap and edges are those of the whole thin slab at its k-points, surface states and underside included, so they aren't the material's own. The dipole is the whole cell's, and is positive where its positive end is on top. The room above a site is the mean distance to the inhibitors' nearest heavy atom from points 1.5, 3 and 4.5 Å above it, each counted up to 6 Å. Positions are those of the precursor and the atoms that hold it, with the vacuum along +z.", "rates": "Rates are by transition-state theory, from each named method's energies on r²SCAN+rVV10's structures, with a value for each temperature. The spread is the range of the methods' logarithms. rev-vdW-DF2 and optB88-vdW are close kin, so their agreement shows little. Gases are ideal, with their translation, rigid rotation, symmetry number and spin. Calculated vibrations are r²SCAN+rVV10's harmonic ones, of the whole molecule and of the surface's light atoms that it engages. A small imaginary one counts as real, and any under 50 cm⁻¹ is raised to that. Vibrations from the clean face are r²SCAN+rVV10's harmonic ones for the same sort of state without the inhibitor, so they leave out any entropy that crowding takes. Estimated vibrations come from a rule of ours, which turns a gas's rigid motions into soft vibrations and is fitted to calculated ones, so their prefactors are only typical ones. On 919 calculated states, most of them outside that fit, it misses the free energy's thermal part by 12% on average (about 13-fold in a rate at 280 °C), and by far more with bulky ligands, so it's shifted to match a like calculated state where there is one. Every site is taken to cover 0.2 nm², to match the calculated one, to ignore its neighbours and to trap each molecule that strikes it while it's empty. Desorption follows from that by detailed balance. “At once” marks a constant over kT/h, about 10¹³ s⁻¹, where this theory fails and no spread is given. A reaction's rate is how fast an unreacted site is converted for good, if that were its only reaction. A product can fall back until its by-product leaves, or until a further step uses it up, which is assumed to take a second. Only the time that a site spends unreacted is counted, so a rate can exceed that step's. The rate includes the wait for a molecule, so it can't exceed the collisions, and methods that all reach that limit may still differ on the barrier. Tunnelling, other conformers and a weakly bound molecule's free gliding are left out, so the spread isn't the whole error. These are single steps on an ideal face, and not rates of growth."}, "known_errors": ["This method's transition states missed our check against measurements: r²SCAN+rVV10 put 18 of 19, mostly of small molecules on silicon and metals, lower against the gas than experiments do, and was off by 0.38 eV on average (76% of their mean size, or 3.7 decades in a rate at 250 °C), and rev-vdW-DF2 by 0.30 eV (59%). A second check judged r²SCAN+rVV10's mean errors by pass marks that we fixed beforehand. Its measurements are mostly of small molecules, and its desorptions mostly of weakly bound ones, near 200 K. The 55 free-energy barriers to desorption from metals were 22% off, mostly too high, which passes, but is no better than guessing one value for all (rev-vdW-DF2 was 30% off, mostly too low, and misses). Without Au and Ag r²SCAN+rVV10's error is 32%, which would miss. The 31 on bare oxides and graphite were 18% off, which passes (rev-vdW-DF2 was 29% off, and misses). The 20 prefactors of desorption were 1.5 decades off, mostly too high, which only just passes, but is no better than guessing one value for all. The 16 free-energy barriers to a first reaction on metals were 26% off, mostly too low, which misses (rev-vdW-DF2 was 26% off, mostly too low, and misses). The 14 free-energy barriers to a layer's decomposition on metals were 51% off, mostly too high, which misses, and is no better than guessing one value for all (rev-vdW-DF2 was 50% off, and misses). The worst was four times too high, in a perfect layer that left its fragments no free site, and 3 more layers gave no value. The 10 chances that a precursor reacts at a collision were 4.2 decades off, too high in 8, which misses, and is no better than guessing one value for all (rev-vdW-DF2 was 4.0 decades off, too high in 8, and misses). About half of those references are our estimates from the dose that saturates a face, whereas the calculation is for its best site. The 12 chances that H₂ or CH₄ reacts at a collision with a metal were 1.6 decades off, too high in 12, which passes (rev-vdW-DF2 was 1.0 decades off, too high in 10, and passes). The 43 full layers' densities were 27% off, which misses. On metals the outcome was right for 42 of 43 molecules that react on heating, and 18 of 27 that leave whole, which misses. Another 5 of its slowest cases hadn't ended. No rate was checked for a precursor of Mo, Ru or Hf, on a native oxide, or for any precursor on a layer.", "The layer is one packing in a small periodic cell, on an ideal slab, and a missing molecule repeats in every cell. A real layer has a range of gaps, and boundaries and dirt, and can spread aside to make room. A co-reactant can also change it, as by hydrolysing a silane's remaining ligands. So these numbers don't say whether a real film grows. No barrier in a layer has been checked against a measurement.", "Forty cases on layers were searched again, from another seed and with twice the effort. In r²SCAN+rVV10, 76 bound states moved by 0.06 eV on average (5% of the binding), and three were lower by 0.2 to 0.9 eV. 126 reactions' tops moved by 0.15 eV (13% of their mean distance from the gas's level): 12 were lower by 0.2 to 1.3 eV, and 14 higher by 0.2 to 1.0. So the fastest rate at 250 °C moved over a hundredfold on 17 of 75 faces. Both searches share their potentials and their rules for sites, and can miss the same path.", "Outside the rates, energies are electronic ones, extrapolated to no smearing, with no zero-point, thermal or entropy terms and no spin–orbit coupling. They hold for this slab and coverage, and the slab's size wasn't varied for this case.", "These are calculated steps on ideal slabs, and no forecast of whether or where a film grows, even where the methods agree. A rule that we built on such steps called 22 of 50 published cases of selective deposition rightly (44%), where always saying “no selectivity” gets 25."], "on_the_full_layer": {"the_layer_alone": {"room_above_the_roomiest_site_Å": 5.6, "gap_eV": {"r²SCAN+rVV10": 3.21, "HSE06-D3(BJ)": 4.38}, "band_edges_from_the_vacuum_eV": {"r²SCAN+rVV10": {"highest_filled": -6.57, "lowest_empty": -3.36}, "HSE06-D3(BJ)": {"highest_filled": -7.27, "lowest_empty": -2.89}}, "dipole_e_Å": 1.32}, "binding": {"doubts": ["Some of these results are doubtful; see the notes after them."], "value": {"quantity": "adsorption energy of the whole precursor, which is negative where it binds", "eV": {"r²SCAN+rVV10": -1.64, "HSE06-D3(BJ)": -1.74, "optB88-vdW": -1.62, "rev-vdW-DF2": -1.31, "ωB97M-V": -1.84}, "agreement": "The slab's 5 methods with dispersion agree on the sign, and span 0.53 eV, or 32% of r²SCAN+rVV10's value."}, "held_by": "bonding of its Hf to the face's O, bonding of its Cl to the face's Ti and hydrogen bonding of its Cl to the face's H", "shortest_distances_Å": {"its Cl to the face's H": 2.52, "its Cl to the face's Ti": 2.9, "its Hf to the face's O": 2.06}, "height_of_its_Hf_above_the_undisturbed_layer's_highest_heavy_atom_Å": -0.2, "bader_charge_of_the_bound_molecule_e": -0.12, "changes_among_the_surface's_own_bonds": "H128–N132 formed, and O114–H128 parted", "notes_on_the_results": {"doubts": ["A proton of the surface has already moved in the bound state, from which no path was searched, so a barrier from it is an upper limit, and a rate that waits on it a lower one.", "The search met a form of the layer that lies 0.22 eV below the one that it was given, and its energies count from that."]}}, "reactions": [{"sort": "exchange of its Cl with the face's O–H", "equation": "O–H* + HfCl₄ → O–HfCl₃* + HCl"}, {"sort": "an attack at the inhibitor's own N–H", "equation": "[C₅H₅N]H* + HfCl₄ → [C₅H₅N]HfCl₃* + HCl", "outcome": "DFT converged a saddle. On the way in between the inhibitors, the potential found no hump that lay above both its own top of the reaction and a level 1.1 eV under the gas.", "doubts": ["Some of these results are doubtful; see the notes after them."], "values": [{"quantity": "energy of the saddle, from the layer and the gas apart", "eV": {"r²SCAN+rVV10": -0.06, "HSE06-D3(BJ)": -0.05, "optB88-vdW": -0.04, "rev-vdW-DF2": 0.18, "ωB97M-V": -0.11}, "agreement": "The slab's 5 methods with dispersion disagree on the sign, and span 0.29 eV, about a value near zero."}, {"quantity": "barrier, from the bound precursor to the saddle", "eV": {"r²SCAN+rVV10": 1.58, "HSE06-D3(BJ)": 1.69, "optB88-vdW": 1.58, "rev-vdW-DF2": 1.5, "ωB97M-V": 1.73}, "agreement": "The slab's 5 methods with dispersion span 0.23 eV, or 15% of r²SCAN+rVV10's value."}, {"quantity": "reaction energy with its last product in the gas, from the layer and the gas apart", "eV": {"r²SCAN+rVV10": -1.14, "HSE06-D3(BJ)": -1.26, "optB88-vdW": -1.01, "rev-vdW-DF2": -0.81, "ωB97M-V": -1.39}, "agreement": "The slab's 5 methods with dispersion agree on the sign, and span 0.58 eV, or 51% of r²SCAN+rVV10's value."}], "states": [{"state": "the reaction's top", "energy_eV": -0.06, "lengths_Å": {"H128–Cl141": 1.4, "Hf140–N132": 2.56, "N132–H128": 1.61, "Hf140–Cl141": 2.77}, "height_of_its_Hf_above_the_undisturbed_layer's_highest_heavy_atom_Å": -0.1, "other_changes_among_the_surface's_own_bonds": "O114–H128 parted", "bonded_neighbours_Å": {"H128": "Cl141 1.40", "N132": "C131 1.35, C133 1.35, Hf140 2.56", "Hf140": "O114 2.05, Cl144 2.32, Cl143 2.33, Cl142 2.38, Cl141 2.77, N132 2.56", "Cl141": "H128 1.40, Hf140 2.77"}, "bader_charges_e": {"H128": 0.42, "N132": -1.37, "Hf140": 2.51, "Cl141": -0.47}, "gap_eV": {"r²SCAN+rVV10": 3.2, "HSE06-D3(BJ)": 4.37}, "dipole_e_Å": 0.91}, {"state": "the surface without what leaves", "energy_eV": -1.14, "lengths_Å": {"Hf140–N132": 2.33}, "height_of_its_Hf_above_the_undisturbed_layer's_highest_heavy_atom_Å": -1.3, "bonded_neighbours_Å": {"N132": "C131 1.34, C133 1.35, Hf140 2.33", "Hf140": "O71 2.10, O114 2.11, N132 2.33, Cl142 2.37, Cl143 2.38, Cl144 2.43"}, "bader_charges_e": {"N132": -1.38, "Hf140": 2.59}, "gap_eV": {"r²SCAN+rVV10": 3.22, "HSE06-D3(BJ)": 4.38}, "dipole_e_Å": 0.88}], "notes_on_the_results": {"doubts": ["Its saddle wasn't followed down to the reactants and the products.", "In the learned potential its products didn't keep the equation's bonds while they lay together on the surface, so only their energy apart is given.", "The search met a form of the layer that lies 0.22 eV below the one that it was given, and its energies count from that."]}}], "not_searched": ["The clean face's reaction HfCl₄ → HfCl₃* + Cl* wasn't searched here."], "rates": {"celsius": [150, 250, 350], "gas_pressure_Pa": 10, "log10_collisions_with_a_site_per_second": [4.2, 4.1, 4.1], "the_whole_molecule": {"vibrations": "estimated", "entropy_of_adsorption_J_per_mol_K_at_250_C_and_1_bar": -190, "desorption": {"log10_prefactor_per_second_at_250_C": 17.8, "arrhenius_activation_energy_eV_at_250_C": {"r²SCAN+rVV10": 1.64, "rev-vdW-DF2": 1.31, "optB88-vdW": 1.62, "HSE06-D3(BJ)": 1.73, "ωB97M-V": 1.84}, "log10_rate_constant_per_second": {"r²SCAN+rVV10": [-1.7, 2.0, 4.6], "rev-vdW-DF2": [2.2, 5.2, 7.2], "optB88-vdW": [-1.5, 2.2, 4.7], "HSE06-D3(BJ)": [-2.8, 1.1, 3.8], "ωB97M-V": [-4.1, 0.1, 2.9], "spread": [6.3, 5.1, 4.3]}}, "log10_share_of_sites_taken_if_it_did_not_react": {"r²SCAN+rVV10": [0.0, 0.0, -0.6], "rev-vdW-DF2": [0.0, -1.1, -3.2], "optB88-vdW": [0.0, 0.0, -0.7], "HSE06-D3(BJ)": [0.0, 0.0, -0.2], "ωB97M-V": [0.0, 0.0, 0.0], "spread": [0.0, 1.1, 3.2]}}, "reactions": [{"equation": "O–H* + HfCl₄ → O–HfCl₃* + HCl"}, {"equation": "[C₅H₅N]H* + HfCl₄ → [C₅H₅N]HfCl₃* + HCl, where the inhibitor's group is in square brackets", "vibrations": "estimated", "over_its_transition_state_from_the_bound_molecule": {"log10_prefactor_per_second_at_250_C": 13.1, "log10_rate_constant_per_second": {"r²SCAN+rVV10": [-5.6, -2.0, 0.4], "rev-vdW-DF2": [-4.6, -1.2, 1.1], "optB88-vdW": [-5.6, -2.0, 0.4], "HSE06-D3(BJ)": [-6.9, -3.0, -0.4], "ωB97M-V": [-7.4, -3.5, -0.8], "spread": [2.8, 2.3, 1.9]}}, "log10_rate_per_site_per_second_if_it_were_the_only_reaction": {"r²SCAN+rVV10": [-5.6, -2.0, -0.2], "rev-vdW-DF2": [-4.6, -2.4, -2.1], "optB88-vdW": [-5.6, -2.0, -0.3], "HSE06-D3(BJ)": [-6.9, -3.0, -0.6], "ωB97M-V": [-7.4, -3.5, -0.9], "spread": [2.8, 1.5, 1.9]}}]}}, "on_the_layer_with_one_molecule_missing": {"the_layer_alone": {"room_above_the_roomiest_site_Å": 5.8, "gap_eV": {"r²SCAN+rVV10": 3.21, "HSE06-D3(BJ)": 4.38}, "band_edges_from_the_vacuum_eV": {"r²SCAN+rVV10": {"highest_filled": -7.33, "lowest_empty": -4.12}, "HSE06-D3(BJ)": {"highest_filled": -8.06, "lowest_empty": -3.68}}, "dipole_e_Å": 0.69}, "binding": {"value": {"quantity": "adsorption energy of the whole precursor, which is negative where it binds", "eV": {"r²SCAN+rVV10": -2.4, "HSE06-D3(BJ)": -2.67, "optB88-vdW": -2.29, "rev-vdW-DF2": -2.05, "ωB97M-V": -2.53}, "agreement": "The slab's 5 methods with dispersion agree on the sign, and span 0.62 eV, or 26% of r²SCAN+rVV10's value."}, "held_by": "bonding of its Hf to the face's O and bonding of its Cl to the face's Ti", "shortest_distances_Å": {"its Cl to the face's Ti": 2.59, "its Hf to the face's O": 2.13}, "height_of_its_Hf_above_the_undisturbed_layer's_highest_heavy_atom_Å": 0.9, "bader_charge_of_the_bound_molecule_e": -0.1}, "reactions": [{"sort": "exchange of its Cl with the face's O–H", "equation": "O–H* + HfCl₄ → O–HfCl₃* + HCl", "outcome": "DFT converged a saddle, which in the learned potential leads from the whole precursor to the products. On the way in between the inhibitors, the potential found no hump that lay above both its own top of the reaction and a level 1.1 eV under the gas.", "values": [{"quantity": "energy of the saddle, from the layer and the gas apart", "eV": {"r²SCAN+rVV10": -1.09, "HSE06-D3(BJ)": -1.21, "optB88-vdW": -0.92, "rev-vdW-DF2": -0.75, "ωB97M-V": -1.06}, "agreement": "The slab's 5 methods with dispersion agree on the sign, and span 0.46 eV, or 42% of r²SCAN+rVV10's value."}, {"quantity": "barrier, from the bound precursor to the saddle", "eV": {"r²SCAN+rVV10": 1.31, "HSE06-D3(BJ)": 1.46, "optB88-vdW": 1.37, "rev-vdW-DF2": 1.3, "ωB97M-V": 1.48}, "agreement": "The slab's 5 methods with dispersion span 0.18 eV, or 14% of r²SCAN+rVV10's value."}, {"quantity": "that top less the same reaction's on the clean face, each from its own reactants apart, in its own cell and at its own best site, which needn't be the same one", "eV": {"r²SCAN+rVV10": 0.38, "HSE06-D3(BJ)": 0.46, "optB88-vdW": 0.46, "rev-vdW-DF2": 0.43, "ωB97M-V": 0.38}, "agreement": "The slab's 5 methods with dispersion agree on the sign, and span 0.08 eV, or 21% of r²SCAN+rVV10's value."}, {"quantity": "reaction energy with all the products on the surface, from the layer and the gas apart", "eV": {"r²SCAN+rVV10": -1.26, "HSE06-D3(BJ)": -1.45, "optB88-vdW": -1.17, "rev-vdW-DF2": -0.98, "ωB97M-V": -1.28}, "agreement": "The slab's 5 methods with dispersion agree on the sign, and span 0.47 eV, or 37% of r²SCAN+rVV10's value."}, {"quantity": "reaction energy with its last product in the gas, from the layer and the gas apart", "eV": {"r²SCAN+rVV10": -0.86, "HSE06-D3(BJ)": -1.02, "optB88-vdW": -0.78, "rev-vdW-DF2": -0.64, "ωB97M-V": -0.92}, "agreement": "The slab's 5 methods with dispersion agree on the sign, and span 0.38 eV, or 44% of r²SCAN+rVV10's value."}], "states": [{"state": "the reaction's top", "energy_eV": -1.09, "lengths_Å": {"H110–Cl132": 1.4, "Hf129–O38": 2.06, "O109–H110": 1.43, "Hf129–Cl132": 3.05}, "height_of_its_Hf_above_the_undisturbed_layer's_highest_heavy_atom_Å": 1.2, "other_changes_among_the_surface's_own_bonds": "O5–Ti67 formed", "bonded_neighbours_Å": {"O38": "Ti67 1.91, Ti28 1.94, Hf129 2.06", "O109": "Ti67 1.82, Hf129 2.03", "H110": "Cl132 1.40", "Hf129": "O109 2.03, O38 2.06, Cl131 2.34, Cl130 2.41, Cl133 2.49, Cl132 3.05", "Cl132": "H110 1.40, Hf129 3.05"}, "bader_charges_e": {"O38": -1.25, "O109": -1.16, "H110": 0.47, "Hf129": 2.54, "Cl132": -0.52}, "gap_eV": {"r²SCAN+rVV10": 3.01, "HSE06-D3(BJ)": 4.08}, "dipole_e_Å": 0.06}, {"state": "the products on the surface", "energy_eV": -1.26, "lengths_Å": {"H110–Cl132": 1.31, "Hf129–O38": 2.09, "O109–H110": 1.78, "Hf129–Cl132": 4.3}, "height_of_its_Hf_above_the_undisturbed_layer's_highest_heavy_atom_Å": 1.2, "other_changes_among_the_surface's_own_bonds": "O5–Ti67 formed", "bonded_neighbours_Å": {"O38": "Ti67 1.90, Ti28 1.94, Hf129 2.09", "O109": "Ti67 1.81, Hf129 1.99", "H110": "Cl132 1.31", "Hf129": "O109 1.99, O38 2.09, Cl131 2.32, Cl130 2.37, Cl133 2.47", "Cl132": "H110 1.31"}, "bader_charges_e": {"O38": -1.25, "O109": -1.15, "H110": 0.39, "Hf129": 2.52, "Cl132": -0.4}, "gap_eV": {"r²SCAN+rVV10": 3.03, "HSE06-D3(BJ)": 4.15}, "dipole_e_Å": 0.01}, {"state": "the surface without what leaves", "energy_eV": -0.86, "lengths_Å": {"Hf129–O38": 2.09}, "height_of_its_Hf_above_the_undisturbed_layer's_highest_heavy_atom_Å": 1.2, "bonded_neighbours_Å": {"O38": "Ti67 1.90, Ti28 1.94, Hf129 2.09", "O109": "Ti67 1.79, Hf129 1.97", "Hf129": "O109 1.97, O38 2.09, Cl131 2.33, Cl130 2.37, Cl133 2.48"}, "bader_charges_e": {"O38": -1.25, "O109": -1.11, "Hf129": 2.52}, "gap_eV": {"r²SCAN+rVV10": 3.18, "HSE06-D3(BJ)": 4.35}, "dipole_e_Å": 0.22}], "positions_Å": {"the reaction's top": "Ti28 2.52 10.18 15.65; O38 3.74 8.93 16.49; Ti67 5.07 7.73 15.80; O109 4.75 6.88 17.38; H110 4.53 5.73 18.21; Hf129 3.11 7.83 18.11; Cl130 1.27 6.53 17.24; Cl131 3.98 8.38 20.21; Cl132 3.77 5.04 19.16; Cl133 1.59 9.80 18.28"}}, {"sort": "an attack at the inhibitor's own N–H", "equation": "[C₅H₅N]H* + HfCl₄ → [C₅H₅N]HfCl₃* + HCl", "outcome": "DFT converged a saddle, which in the learned potential leads from the whole precursor to the products. On the way in between the inhibitors, the potential found no hump that lay above both its own top of the reaction and a level 1.1 eV under the gas.", "values": [{"quantity": "energy of the saddle, from the layer and the gas apart", "eV": {"r²SCAN+rVV10": 0.49, "HSE06-D3(BJ)": 0.38, "optB88-vdW": 0.44, "rev-vdW-DF2": 0.69, "ωB97M-V": 0.49}, "agreement": "The slab's 5 methods with dispersion agree on the sign, and span 0.31 eV, or 63% of r²SCAN+rVV10's value."}, {"quantity": "barrier, from the bound precursor to the saddle", "eV": {"r²SCAN+rVV10": 2.89, "HSE06-D3(BJ)": 3.05, "optB88-vdW": 2.73, "rev-vdW-DF2": 2.73, "ωB97M-V": 3.02}, "agreement": "The slab's 5 methods with dispersion span 0.32 eV, or 11% of r²SCAN+rVV10's value."}, {"quantity": "reaction energy with its last product in the gas, from the layer and the gas apart", "eV": {"r²SCAN+rVV10": -0.12, "HSE06-D3(BJ)": -0.36, "optB88-vdW": -0.14, "rev-vdW-DF2": 0.05, "ωB97M-V": -0.27}, "agreement": "The slab's 5 methods with dispersion disagree on the sign, and span 0.41 eV, or 342% of r²SCAN+rVV10's value."}], "states": [{"state": "the reaction's top", "energy_eV": 0.49, "lengths_Å": {"H117–Cl130": 1.36, "Hf129–N121": 2.56, "N121–H117": 1.65, "Hf129–Cl130": 2.8}, "height_of_its_Hf_above_the_undisturbed_layer's_highest_heavy_atom_Å": 0.8, "bonded_neighbours_Å": {"H117": "Cl130 1.36", "N121": "C120 1.34, C122 1.35, Hf129 2.56", "Hf129": "O81 2.04, Cl132 2.33, Cl131 2.35, Cl133 2.39, Cl130 2.80, N121 2.56", "Cl130": "H117 1.36, Hf129 2.80"}, "bader_charges_e": {"H117": 0.4, "N121": -1.39, "Hf129": 2.51, "Cl130": -0.43}, "gap_eV": {"r²SCAN+rVV10": 2.74, "HSE06-D3(BJ)": 3.69}, "dipole_e_Å": 0.0}, {"state": "the surface without what leaves", "energy_eV": -0.12, "lengths_Å": {"Hf129–N121": 2.31}, "height_of_its_Hf_above_the_undisturbed_layer's_highest_heavy_atom_Å": 0.6, "bonded_neighbours_Å": {"N121": "C120 1.35, C122 1.35, Hf129 2.31", "Hf129": "O81 1.92, N121 2.31, Cl133 2.38, Cl132 2.39, Cl131 2.39"}, "bader_charges_e": {"N121": -1.39, "Hf129": 2.52}, "gap_eV": {"r²SCAN+rVV10": 2.85, "HSE06-D3(BJ)": 3.82}, "dipole_e_Å": 0.06}], "notes_on_the_results": {"doubts": ["In DFT its products didn't keep the equation's bonds while they lay together on the surface, so only their energy apart is given."]}}], "not_searched": ["The clean face's reaction HfCl₄ → HfCl₃* + Cl* wasn't searched here."], "rates": {"celsius": [150, 250, 350], "gas_pressure_Pa": 10, "log10_collisions_with_a_site_per_second": [4.2, 4.1, 4.1], "the_whole_molecule": {"vibrations": "estimated", "entropy_of_adsorption_J_per_mol_K_at_250_C_and_1_bar": -196, "desorption": {"log10_prefactor_per_second_at_250_C": 18.1, "arrhenius_activation_energy_eV_at_250_C": {"r²SCAN+rVV10": 2.4, "rev-vdW-DF2": 2.04, "optB88-vdW": 2.29, "HSE06-D3(BJ)": 2.66, "ωB97M-V": 2.53}, "log10_rate_constant_per_second": {"r²SCAN+rVV10": [-10.5, -5.0, -1.3], "rev-vdW-DF2": [-6.2, -1.5, 1.6], "optB88-vdW": [-9.1, -3.9, -0.4], "HSE06-D3(BJ)": [-13.6, -7.5, -3.4], "ωB97M-V": [-12.0, -6.2, -2.3], "spread": [7.4, 6.0, 5.0]}}, "log10_share_of_sites_taken_if_it_did_not_react": {"r²SCAN+rVV10": [0.0, 0.0, 0.0], "rev-vdW-DF2": [0.0, 0.0, 0.0], "optB88-vdW": [0.0, 0.0, 0.0], "HSE06-D3(BJ)": [0.0, 0.0, 0.0], "ωB97M-V": [0.0, 0.0, 0.0], "spread": [0.0, 0.0, 0.0]}}, "reactions": [{"equation": "O–H* + HfCl₄ → O–HfCl₃* + HCl", "vibrations": "calculated and estimated", "over_its_transition_state_from_the_bound_molecule": {"log10_prefactor_per_second_at_250_C": 13.1, "arrhenius_activation_energy_eV_at_250_C": {"r²SCAN+rVV10": 1.3, "rev-vdW-DF2": 1.29, "optB88-vdW": 1.36, "HSE06-D3(BJ)": 1.45, "ωB97M-V": 1.47}, "log10_rate_constant_per_second": {"r²SCAN+rVV10": [-2.4, 0.6, 2.6], "rev-vdW-DF2": [-2.2, 0.7, 2.7], "optB88-vdW": [-3.1, 0.0, 2.1], "HSE06-D3(BJ)": [-4.1, -0.8, 1.4], "ωB97M-V": [-4.4, -1.0, 1.2], "spread": [2.2, 1.7, 1.5]}}, "log10_reverse_rate_constant_per_second": {"r²SCAN+rVV10": [10.4, 10.9, 11.2], "rev-vdW-DF2": [9.7, 10.3, 10.7], "optB88-vdW": [9.4, 10.1, 10.5], "HSE06-D3(BJ)": [9.6, 10.2, 10.6], "ωB97M-V": [9.7, 10.3, 10.7], "spread": [1.0, 0.8, 0.7]}, "desorption_of_its_by_product": {"log10_prefactor_per_second_at_250_C": 15.8, "arrhenius_activation_energy_eV_at_250_C": {"r²SCAN+rVV10": 0.37, "rev-vdW-DF2": 0.31, "optB88-vdW": 0.37, "HSE06-D3(BJ)": 0.4, "ωB97M-V": 0.34}, "log10_rate_constant_per_second": {"r²SCAN+rVV10": [11.4, 12.2, 12.8], "rev-vdW-DF2": [12.1, 12.8, "at once"], "optB88-vdW": [11.4, 12.2, 12.8], "HSE06-D3(BJ)": [11.0, 11.9, 12.5], "ωB97M-V": [11.8, 12.5, 13.1], "spread": [1.1, 0.9, null]}}, "log10_chance_that_a_colliding_molecule_reacts_before_it_leaves": {"r²SCAN+rVV10": [0.0, 0.0, 0.0], "rev-vdW-DF2": [0.0, 0.0, 0.0], "optB88-vdW": [0.0, 0.0, 0.0], "HSE06-D3(BJ)": [0.0, 0.0, 0.0], "ωB97M-V": [0.0, 0.0, 0.0], "spread": [0.0, 0.0, 0.0]}, "log10_rate_per_site_per_second_if_it_were_the_only_reaction": {"r²SCAN+rVV10": [-2.4, 0.6, 2.6], "rev-vdW-DF2": [-2.2, 0.7, 2.7], "optB88-vdW": [-3.1, 0.0, 2.1], "HSE06-D3(BJ)": [-4.1, -0.8, 1.4], "ωB97M-V": [-4.4, -1.0, 1.2], "spread": [2.2, 1.7, 1.5]}}, {"equation": "[C₅H₅N]H* + HfCl₄ → [C₅H₅N]HfCl₃* + HCl, where the inhibitor's group is in square brackets", "vibrations": "estimated", "over_its_transition_state_from_the_bound_molecule": {"log10_prefactor_per_second_at_250_C": 13.1, "log10_rate_constant_per_second": {"r²SCAN+rVV10": [-21.2, -14.7, -10.2], "rev-vdW-DF2": [-19.3, -13.1, -8.9], "optB88-vdW": [-19.3, -13.1, -8.9], "HSE06-D3(BJ)": [-23.0, -16.1, -11.4], "ωB97M-V": [-22.8, -15.9, -11.3], "spread": [3.7, 3.0, 2.5]}}, "log10_rate_per_site_per_second_if_it_were_the_only_reaction": {"r²SCAN+rVV10": [-21.2, -14.7, -10.2], "rev-vdW-DF2": [-19.3, -13.1, -8.9], "optB88-vdW": [-19.3, -13.1, -8.9], "HSE06-D3(BJ)": [-23.0, -16.1, -11.4], "ωB97M-V": [-22.8, -15.9, -11.3], "spread": [3.7, 3.0, 2.5]}}]}}, "notes_on_the_results": {"doubts": ["This is one patch of 1.5 nm² of one glass, whose sites differ from each other and from other patches'. It has a hollow about 5 Å deep. In r²SCAN+rVV10 its three water molecules gain 1.35, 1.05 and 0.44 eV in turn, so the last is too weakly bound to stay even in moist air, and the second would probably desorb in a hot, dry reactor."]}, "run_times": ["annealing of the layer with the learned potential PET-MAD and D3(BJ), 2 runs (128 to 139 atoms): 236 to 854 s each on 16 vCPUs (AMD EPYC).", "search for the precursor's poses on the layer with the learned potential PET-MAD and D3(BJ), 2 runs (133 to 144 atoms): 673 to 786 s each on 16 vCPUs (AMD EPYC).", "search for the precursor's reaction in the layer with the learned potential PET-MAD and D3(BJ), 5 runs (133 to 144 atoms): 1,329 to 3,352 s each on 16 vCPUs (AMD EPYC).", "r²SCAN+rVV10 relaxation of a molecule in the DFT code, with the learned potential PET-MAD choosing the steps, 2 runs (2 to 5 atoms): 15 to 19 s each on 8 vCPUs (AMD EPYC).", "r²SCAN+rVV10 single point of a molecule in the DFT code, with a search for lower electronic states, 2 runs (2 to 5 atoms): 16 to 35 s each on 8 vCPUs (AMD EPYC).", "r²SCAN+rVV10 relaxation, with the learned potential PET-MAD choosing the steps, 17 runs (128 to 144 atoms): 37 to 308 s each on 16 vCPUs (AMD EPYC, Intel Xeon).", "anneals by molecular dynamics, and relaxations with a learned potential, and not DFT, 6 runs (133 to 144 atoms): 128 to 177 s each on one shared H100.", "r²SCAN+rVV10 single point, with a search for lower electronic states, 14 runs (128 to 144 atoms): 185 to 1,089 s each on 16 vCPUs (AMD EPYC, Intel Xeon).", "r²SCAN+rVV10 search for a saddle in the DFT code, with the learned potential PET-MAD choosing the steps, 4 runs (133 to 144 atoms): 102 to 648 s each on 16 vCPUs (AMD EPYC, Intel Xeon).", "rev-vdW-DF2 single point, with a search for lower electronic states, 2 runs (128 to 139 atoms): 59 to 227 s each on 16 vCPUs (AMD EPYC, Intel Xeon).", "optB88-vdW single point, with a search for lower electronic states, 2 runs (128 to 139 atoms): 60 to 259 s each on 16 vCPUs (AMD EPYC, Intel Xeon).", "HSE06-D3(BJ) single point, with a search for lower electronic states, 2 runs (128 to 139 atoms): 443 to 1,685 s each on 16 vCPUs (AMD EPYC, Intel Xeon).", "ωB97M-V single point, with a search for lower electronic states, 2 runs (128 to 139 atoms): 1,479 to 1,793 s each on 16 vCPUs (AMD EPYC).", "rev-vdW-DF2 single point of a molecule in the DFT code, with a search for lower electronic states, 2 runs (2 to 5 atoms): 15 to 25 s each on 8 vCPUs (AMD EPYC).", "optB88-vdW single point of a molecule in the DFT code, with a search for lower electronic states, 2 runs (2 to 5 atoms): 11 to 25 s each on 8 vCPUs (AMD EPYC).", "HSE06-D3(BJ) single point of a molecule in the DFT code, with a search for lower electronic states, 2 runs (2 to 5 atoms): 14 to 31 s each on 8 vCPUs (AMD EPYC).", "ωB97M-V single point of a molecule in the DFT code, with a search for lower electronic states, 2 runs (2 to 5 atoms): 35 to 54 s each on 8 vCPUs (AMD EPYC).", "rev-vdW-DF2 single points on 5 structures in the DFT code, with a search for lower electronic states (144 atoms): 397 s on 16 vCPUs (AMD EPYC).", "optB88-vdW single points on 5 structures in the DFT code, with a search for lower electronic states (144 atoms): 360 s on 16 vCPUs (AMD EPYC).", "HSE06-D3(BJ) single points on 5 structures in the DFT code, with a search for lower electronic states (144 atoms): 2,624 s on 16 vCPUs (AMD EPYC).", "ωB97M-V single points on 5 structures in the DFT code, with a search for lower electronic states (144 atoms): 8,830 s on 16 vCPUs (AMD EPYC).", "rev-vdW-DF2 single points on 7 structures in the DFT code, with a search for lower electronic states (133 atoms): 470 s on 16 vCPUs (AMD EPYC).", "optB88-vdW single points on 7 structures in the DFT code, with a search for lower electronic states (133 atoms): 435 s on 16 vCPUs (AMD EPYC).", "HSE06-D3(BJ) single points on 7 structures in the DFT code, with a search for lower electronic states (133 atoms): 4,092 s on 16 vCPUs (Intel Xeon).", "ωB97M-V single points on 7 structures in the DFT code, with a search for lower electronic states (133 atoms): 350 s on one H100.", "r²SCAN+rVV10 force constants by finite differences in the DFT code, 2 runs (128 to 133 atoms): 222 to 523 s each on 16 vCPUs (AMD EPYC).", "r²SCAN+rVV10 force constants by finite differences in the DFT code (5 atoms): 127 s on 8 vCPUs (AMD EPYC)."]}